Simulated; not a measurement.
{"formula": "TaSe3", "space_group": "P2_1/m", "property": "lattice thermal conductivity", "of": {"temperature_K": 300}, "method": {"name": "the phonons' Boltzmann equation with three-phonon, four-phonon and isotope scattering but none by electrons, and wave-like tunnelling between branches, on forces from r²SCAN+rVV10", "program": "The DFT code, phono3py 4.13 and FourPhonon 1.3, with our own scripts for the force constants", "known_error": "In our test on six metals, against the lattice's part in published calculations that have the electrons' scattering, three came within 15% and three were about 2 to 4 times too high, and four carbides and nitrides that we checked for their high values were 4 to 9 times too high."}, "notes": ["The conductivity is a mean over directions, for the perfect lattice as it is at 0 K, whether or not that survives to this temperature.", "The force constants were fitted to the forces in 86 randomly displaced supercells, without the long-range forces of Born charges, which need a gap.", "Across weak bonds the value is the least sure: in three layered crystals, other random supercells moved it by 11 to 24%, and the ratio of the best direction to the worst by up to 37%.", "The strongest bonds set the cubic forces' share, which says little of a loosely held atom.", "The carriers' medians are weighted by the heat that each mode carries, and that of the free path needn't be the product of the other two. These medians follow whichever modes still carry the heat, so more scattering can raise them.", "The carriers' speed along a direction is only its part that way, and the figures that name no direction are of the mean.", "Branches are counted from the lowest at each wavevector.", "The phonons' mesh has 425 wavevectors, and a listed mode's share of the heat is that of all its equivalent wavevectors together. The modes nearest Γ also stand for the longer waves that the mesh misses, so their shares, and those of the lowest frequencies, depend on the mesh.", "Tunnelling between branches is in the conductivity, and is left out of the shares of the heat and of the medians.", "The grains' walls are taken to scatter every phonon. The values by axis within one grain have the bulk crystal's tunnelling.", "An element's sites are numbered in the order in which the structure lists them.", "The heat capacity and the diffusivity too are the vibrations' alone.", "The supercells' electrons are smeared by 0.2 eV, which weakens any anomaly that comes from the Fermi surface.", "Wavevectors q are in the reciprocal axes of the conventional cell.", "The values leave out spin–orbit coupling."], "caution": "The crystal's structure or ground state is in some doubt; see the notes after the results.", "structure": {"cell": {"a": 9.895, "b": 3.51, "c": 10.503, "beta": 106.57}, "sites": [["Ta", "2e", 0.048, 0.25, 0.3288], ["Ta", "2e", 0.3746, 0.25, 0.8072], ["Se", "2e", 0.119, 0.25, 0.601], ["Se", "2e", 0.4253, 0.25, 0.0852], ["Se", "2e", 0.5795, 0.25, 0.3632], ["Se", "2e", 0.7425, 0.25, 0.6132], ["Se", "2e", 0.798, 0.25, 0.1319], ["Se", "2e", 0.9218, 0.25, 0.8447]], "relaxed_in": "r²SCAN+rVV10", "starting_structure": "a calculated one from the Materials Project"}, "values": {"conductivity_W_per_m_K": 6.4, "conductivity_by_axis_W_per_m_K": {"a": 2.8, "b": 13, "c": 2.6}, "principal_conductivities_W_per_m_K": [1.3, 5.2, 13], "isotopically_pure_conductivity_W_per_m_K": 6.5, "conductivity_in_100_nm_grains_W_per_m_K": 3.7, "conductivity_by_axis_within_one_100_nm_grain_W_per_m_K": {"a": 1.3, "b": 7.8, "c": 1.3}, "frequency_below_which_heat_is_carried_in_100_nm_grains_cm-1": {"50%": 57, "90%": 153}, "percent_of_heat_by_the_lowest_three_branches_in_100_nm_grains": 53, "lattice_thermal_diffusivity_mm2_per_s": 3.6, "isochoric_heat_capacity_MJ_per_m3_K": 1.8, "heat_carriers": {"median_free_path_nm": 64, "median_speed_km_per_s": 2.1, "median_lifetime_ps": 30, "percent_of_heat_capacity_that_carries_half_the_heat": 1.2}, "heat_carriers_along_the_best_direction": {"median_speed_km_per_s": 1.9, "median_lifetime_ps": 21, "percent_of_heat_capacity_that_carries_half_the_heat": 1.3}, "heat_carriers_along_the_worst_direction": {"median_speed_km_per_s": 1.2, "median_lifetime_ps": 93, "percent_of_heat_capacity_that_carries_half_the_heat": 0.07}, "frequency_below_which_heat_is_carried_cm-1": {"50%": 38, "90%": 107}, "percent_of_heat_by_frequency_cm-1": {"0 to 20": 16, "20 to 40": 35, "40 to 60": 19, "60 to 80": 12, "80 to 100": 7, "100 to 120": 3, "120 to 140": 1, "140 to 160": 2, "160 to 180": 3, "over 180": 2}, "percent_of_heat_by_branch": {"1": 22, "2": 22, "3": 24, "4": 7, "5": 6, "6": 3, "7 to 48": 15}, "modes_that_carry_the_most_heat": [{"branch": 3, "at": "q = (1/5, 1/17, −1/5)", "equivalent_wavevectors": 4, "frequency_cm-1": 26, "speed_km_per_s": 3.6, "lifetime_ps": 88, "percent_of_heat": 3.2}, {"branch": 3, "at": "q = (0, 1/17, 0)", "equivalent_wavevectors": 2, "frequency_cm-1": 24, "speed_km_per_s": 4.2, "lifetime_ps": 120, "percent_of_heat": 3.0}, {"branch": 3, "at": "q = (1/5, 1/17, 0)", "equivalent_wavevectors": 4, "frequency_cm-1": 33, "speed_km_per_s": 3.9, "lifetime_ps": 47, "percent_of_heat": 2.1}, {"branch": 3, "at": "q = (0, 1/17, 1/5)", "equivalent_wavevectors": 4, "frequency_cm-1": 33, "speed_km_per_s": 3.8, "lifetime_ps": 51, "percent_of_heat": 2.1}, {"branch": 1, "at": "q = (0, 1/17, 0)", "equivalent_wavevectors": 2, "frequency_cm-1": 8, "speed_km_per_s": 1.7, "lifetime_ps": 400, "percent_of_heat": 1.7}, {"branch": 2, "at": "q = (2/5, 1/17, −2/5)", "equivalent_wavevectors": 4, "frequency_cm-1": 27, "speed_km_per_s": 3.2, "lifetime_ps": 79, "percent_of_heat": 1.7}, {"branch": 2, "at": "q = (0, 1/17, 0)", "equivalent_wavevectors": 2, "frequency_cm-1": 14, "speed_km_per_s": 2.5, "lifetime_ps": 190, "percent_of_heat": 1.7}, {"branch": 2, "at": "q = (0, 0, 1/5)", "equivalent_wavevectors": 2, "frequency_cm-1": 14, "speed_km_per_s": 2.3, "lifetime_ps": 170, "percent_of_heat": 1.6}], "heat_capacity_weighted_anharmonic_linewidth_percent_of_frequency": 0.87, "cubic_forces_at_classical_thermal_displacements_percent_of_harmonic": 14, "four_phonon_percent_of_heat_carrying_phonons_scattering": 3, "tunnelling_percent_of_conductivity": 2}, "ground_state": {"method": "r²SCAN+rVV10", "program": "dft", "energy_above_hull_meV_per_atom": 0, "magnetic_order": "none"}, "notes_on_the_results": {"notes": ["The direction of the lowest principal value lies 36° from c.", "In r²SCAN+rVV10 the crystal has no gap, or one of under 0.1 eV. Heat that electrons carry, which is most of a good metal's, is left out, and so is their scattering of phonons. In our test, InAs, InSb and black phosphorus, whose calculated gaps are under 0.1 eV, came within 13% of their measured conductivities. Cu, TiC and θ-TaN came within 15% of the lattice's part in published calculations that have that scattering, but W was 4 times as high. Al was about 2 to 3.5 times as high as published even without it. TiN, HfN, TaC and NbC, which were checked for their high values, were 4 to 9 times as high as published lattice parts.", "The conductivity would be 4% higher without four-phonon scattering, and 3% lower in the relaxation-time approximation.", "Our own correction for the longest sound waves, which phono3py's mesh samples poorly, gives 12% of the conductivity.", "Tunnelling isn't calculated again for the mean values without four-phonon scattering, with one isotope of each element and in grains, but is held at 0.11 W/(m K).", "By the fitted force constants, the lowest optical mode at Γ is 53 cm⁻¹, with 57% of its kinetic energy on Se (15% on Se6 and 15% on Se4) and 43% on Ta (27% on Ta2 and 16% on Ta1); and the lowest mode of the waves that double the cell, at q = (1/2, 0, 1/2), is 15 cm⁻¹, moving the atoms mostly along b, with 56% of its kinetic energy on Se (10% on Se5) and 44% on Ta (22% on Ta2 and 22% on Ta1). Under 40 cm⁻¹ the fit can be off by tens of cm⁻¹, and can hide a weak instability.", "A separate calculation of its harmonic spectrum, by frozen waves, found no imaginary mode at its own wavevectors.", "The remaining notes are on the crystal's structure and ground state.", "The ground state's bands, in r²SCAN+rVV10, touch or overlap only slightly, and that functional can close a real gap."]}, "run_times": {"this_property": ["Drawing of randomly displaced supercells: 1 s on 4 vCPUs (AMD EPYC).", "r²SCAN+rVV10 single point, 90 runs: from 37 s (80 atoms, 2×2×2 k-mesh) to 2.5 min (80 atoms, 32 k-points) on 16 vCPUs (AMD EPYC), summing to 1.8 h.", "phono3py and FourPhonon, phonon Boltzmann transport with three-phonon scattering and randomly sampled four-phonon processes, after a fit of force constants to given forces (16 atoms, 425 three-phonon q-points): 4.4 min on 16 vCPUs (Intel Xeon).", "Together these used 30 vCPU-hours."]}}